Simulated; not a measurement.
{"formula": "Mg3Ir5B2", "space_group": "P4/mbm", "property": "Mössbauer parameters", "of": {"nucleus": "193Ir"}, "method": {"name": "r²SCAN", "program": "dft", "known_error": "These runs use's own PAW data, which differ from the ground state's."}, "notes": ["Spin–orbit coupling is left out, which can move the gradients at and beside Ir. In our tests it moved some heavy elements' by next to nothing, and Bi's in Bi₂Se₃ by over half."], "caution": "Some of these results are doubtful; see the notes after them.", "values": {"sites": {"Ir1": {"isomer_shift_mm_per_s": -0.2, "quadrupole_splitting_mm_per_s": -2.14, "Vzz_1e21_V_per_m2": -13.9, "asymmetry": 0.08, "Vzz_axis": "at right angles to c"}, "Ir2": {"isomer_shift_mm_per_s": -0.32, "quadrupole_splitting_mm_per_s": 0.9, "Vzz_1e21_V_per_m2": 5.86, "asymmetry": 0.01, "Vzz_axis": "at right angles to c"}}, "mean_isomer_shift_mm_per_s": -0.3}, "structure": {"cell": {"a": 9.475, "c": 2.937}, "sites": [["Mg", "2a", 0, 0, 0], ["Mg", "4g", 0.1775, 0.6775, 0], ["Ir", "2c", 0, 0.5, 0.5], ["Ir", "8j", 0.071, 0.2188, 0.5], ["B", "4g", 0.3744, 0.8744, 0]], "relaxed_in": "r²SCAN", "starting_structure": "a calculated one from the Alexandria database"}, "ground_state": {"method": "r²SCAN", "program": "dft", "energy_above_hull_meV_per_atom": 12, "magnetic_order": "none"}, "notes_on_the_results": {"notes": ["The parameters are for atoms at rest. Velocities are for the γ ray of 73 keV. The splitting has the sign of eQVzz, for the ground level's tabulated quadrupole moment Q of +751 mb (Stone, IAEA, INDC(NDS)-0833, 2021). A site's number counts its element's sites in the structure's order.", "At Ir1, a coarser mesh of k-points changes the quadrupole splitting by 0.11 mm/s.", "At Ir2, a coarser mesh of k-points changes the quadrupole splitting by 0.12 mm/s.", "By Löwdin's projections in the DFT code, Ir1's d orbitals hold 8.07 electrons, and dxy + dx²−y² − (dxz + dyz)/2 − dz² is +0.30, with z along the axis of Vzz; Ir2's d orbitals hold 8.26 electrons, and dxy + dx²−y² − (dxz + dyz)/2 − dz² is −0.25, with z along the axis of Vzz. These counts move charge from anions to cations, so they compare only between sites with like neighbours, and to about 0.03 electron. A positive imbalance makes Vzz more positive, but uneven p orbitals, which aren't counted, often outweigh it.", "The isomer shift is against Ir metal, from the density at the nucleus by a straight line that is fitted to the measured shifts of 7 sites. So few sites make the known error itself unsure, and five of them are complex ions, which we calculated in salts of our own choice.", "The remaining notes are on the crystal's structure and ground state.", "Spin–orbit coupling takes the ground state's density of states at the Fermi level from 0.29 to 0.38 per eV per atom."]}, "run_times": {"this_property": ["r²SCAN single point with electric field gradients (20 atoms, 700 k-points): 63 s on 4 vCPUs (Intel Xeon).", "r²SCAN single point with electric field gradients on a coarser k-mesh as a check (20 atoms, 324 k-points): 82 s on 4 vCPUs (Intel Xeon).", "r²SCAN single point (20 atoms, 324 k-points): 14 s on 16 vCPUs (AMD EPYC).", "Together these used 13 vCPU-minutes."]}}